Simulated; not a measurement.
{"formula": "AlAs", "space_group": "F-43m", "property": "a dopant's or impurity's charge states, levels and formation energy", "of": {"defect": "Cl on As's site"}, "series": ["Guests on As's site in AlAs (F-43m)", "Cl on As's site in different crystals"], "results": {"r²SCAN": {"method": {"name": "r²SCAN supercell at one k-point, searched from several starting structures in PBEsol, corrected for its size, and set against HSE06's band edges, with the energies of the states that are stable or nearly so from a larger supercell of 128 atoms", "program": "VASP 6.6.1 for the supercells and the alignment of the band edges, and our DFT code for the host's permittivities, gap in HSE06 and competing phases, with our own scripts for the search, the relaxations and the size correction", "known_error": "As it's run here, against 16 measured levels of s and p elements on a site (12 in Si or Ge), this method was 0.09 eV off on average, or 7% of the gap (34% at worst), where guessing mid-gap is 31% off. That passed our mark. It gave no value for 2 more. The tests of the method as it's run here weren't blind: the calculation, and our rules for which values count, were refined after results on those cases had been seen, though nothing was fitted to them. Formation energies were checked only for 8 interstitial 3d metals in Si, and were 0.43 eV (16%) from measured ones on average, and mostly too low.", "formation_energies": "They are VASP's, all lowered by 0.06 eV, which is our DFT code's difference from it on single points at a charge of +2, each with its own elements. That is because VASP's PAW files here are lighter."}, "values": {"host_band_gap_in_HSE06_eV": 2.09, "stable_charges": [2, 0], "further_charges_may_be_stable": true, "transition_levels": [{"charges": "+2/0", "above_valence_band_eV": 1.49, "below_conduction_band_eV": 0.6}], "formation_energy_with_fermi_level_at_valence_band_top_eV": {"+2": -0.03, "+1": 1.55, "0": 2.96, "-1": 5.43, "-2": 7.58}, "formation_energy_with_fermi_level_in_mid_gap_eV": 2.06, "growth_for_these_energies": {"favours_the_defect": "most", "chemical_potentials_from_elements_at_0_K_eV": {"Cl": -2.37, "As": -1.25}, "in_equilibrium_with": ["elemental Al", "solid AlCl₃ from the Materials Project"]}, "capture_of_a_carrier": {"charge_before": 0, "captures": "hole", "zero_phonon_line_eV": 1.4, "relaxation_energy_eV": 1.05, "classical_barrier_to_nonradiative_capture_eV": 0.03, "emission_peak_if_radiative_eV": null, "emission_width_at_300_K_eV": null}}, "bader_charges": {"method": "Bader's partition of r²SCAN's density in our DFT code, on VASP's structures and spins, in units of e. They are usually much smaller than formal charges.", "by_the_cell's_charge": {"+2": {"guest": -0.91, "atom_that_it_replaces": -2.11, "nearest_neighbours": [{"element": "Al", "count": 4, "mean_charge": 2.09, "in_the_perfect_crystal": 2.11}]}, "0": {"guest": -0.97, "atom_that_it_replaces": -2.11, "nearest_neighbours": [{"element": "Al", "count": 2, "mean_charge": 2.16, "in_the_perfect_crystal": 2.11}]}}}, "second_code": {"method": "Our DFT code repeated the stable states in r²SCAN as single points on VASP's structures and spins, with its own PAW files and its own energies of the elements. It then searched each for a lower electronic state, with the spin free and the atoms held. The structures, the band edges, any change in a larger supercell and any hydrogen-like estimate are taken from the first calculation, so those aren't checked.", "levels_above_valence_band": {"(+2/0)": {"VASP_eV": 1.49, "dft_eV": 1.5, "difference_as_percent_of_the_gap": 0.5}}, "formation_energy_from_the_elements_in_mid_gap": {"VASP_eV": 1.0, "dft_eV": 0.94, "difference_as_percent": -6.2}, "search_by_charge": {"+2": "It found no state more than 0.05 eV lower.", "0": "It found no state more than 0.05 eV lower."}}, "g0w0": {"method": "Our DFT code ran G₀W₀ from r²SCAN, without spin–orbit coupling, on the host's own cell, with a k-mesh of 4×4×4, and on the defect's closed shells, with the supercell's 54 sites and one k-point. A closed shell's quasiparticle gives the level with the atoms held, and our own code corrects that for the cell's size, taking its charge as a point. VASP's energy of the relaxation that follows is added where an electron leaves, and subtracted where one arrives. A level that takes several electrons at once is the mean of its steps. These levels weren't converged in the cell's size or checked against measurements, and a d or f level can depend strongly on the functional from which G₀W₀ starts.", "host's_gap_eV": 2.4, "levels": {"(+2/0)": {"r²SCAN's_level_as_percent_of_HSE06's_gap": 71, "G₀W₀'s_level_above_its_valence_band_eV": 1.61, "as_percent_of_its_gap": 67, "steps": [{"from_charge": 2, "to_charge": 1, "G₀W₀'s_level_with_the_atoms_held_eV": 1.84, "r²SCAN's_relaxation_energy_eV": 0.1, "change_in_a_larger_supercell_eV": 0.02}, {"from_charge": 0, "to_charge": 1, "G₀W₀'s_level_with_the_atoms_held_eV": 0.48, "r²SCAN's_relaxation_energy_eV": 1.05, "change_in_a_larger_supercell_eV": -0.08}]}}}}, "HSE06": {"method": {"name": "HSE06 supercell at one k-point, with the atoms relaxed from where r²SCAN left them after a search in PBEsol, and corrected for its size, with r²SCAN's changes of energy in a larger supercell of 128 atoms", "program": "Our DFT code, after the semilocal runs in VASP 6.6.1, with our own scripts for the search, the relaxations and the size correction", "known_error": "As it's run here, against 18 measured levels of s and p elements on a site (13 in Si or Ge), this method was 0.08 eV off on average, or 9% of the gap (36% at worst), and mostly too high, where guessing mid-gap is 32% off. That passed our mark. The tests of the method as it's run here weren't blind: the calculation, and our rules for which values count, were refined after results on those cases had been seen, though nothing was fitted to them."}, "values": {"host_band_gap_eV": 2.09, "stable_charges": [2, 0], "transition_levels": [{"charges": "+2/0", "above_valence_band_eV": 1.46, "below_conduction_band_eV": 0.63}]}}, "DD-RSH-CAM": {"method": {"name": "DD-RSH-CAM supercell at one k-point, with the atoms relaxed from where r²SCAN left them after a search in PBEsol, and corrected for its size, with r²SCAN's changes of energy in a larger supercell of 128 atoms", "program": "Our DFT code, after the semilocal runs in VASP 6.6.1, with our own scripts for the search, the relaxations and the size correction", "known_error": "As it's run here, against 16 measured levels of s and p elements on a site (13 in Si or Ge), this method was 0.10 eV off on average, or 10% of the gap (42% at worst), and mostly too high, where guessing mid-gap is 31% off. That passed our mark. It gave no value for 2 more. The tests of the method as it's run here weren't blind: the calculation, and our rules for which values count, were refined after results on those cases had been seen, though nothing was fitted to them."}, "values": {"host_band_gap_eV": 2.23, "stable_charges": [2, 0], "transition_levels": [{"charges": "+2/0", "above_valence_band_eV": 1.52, "below_conduction_band_eV": 0.71}]}}}, "formation_energy_from_the_elements_in_mid_gap": {"about": "The guest comes from its element at 0 K, and any atom that it replaces returns to its own, so no compound limits their chemical potentials. The Fermi level is in the middle of HSE06's gap, and each method has its own lowest charge there. The elements have r²SCAN's structures and magnetic orders in each method, but for weak moments and moves worth under 0.05 eV, and any change that r²SCAN found in a larger supercell is added in each. Unless it's noted otherwise, the r²SCAN and rev-vdW-DF2 values are VASP's, shifted by our DFT code's difference from it on single points in r²SCAN. The HSE06 value comes from the same code and supercells as its levels, with no dispersion forces. The rev-vdW-DF2 value comes from single points in VASP on r²SCAN's structures and spins, at each charge within 0.5 eV of the lowest in r²SCAN. HSE06's and rev-vdW-DF2's formation energies haven't been checked against measurements.", "r²SCAN": {"program": "VASP, shifted towards our DFT code", "charge": 2, "energy_eV": 0.94}, "HSE06": {"program": "our DFT code", "charge": 2, "energy_eV": 1.09, "by_charge_with_fermi_level_at_valence_band_top_eV": {"+2": -1.0, "0": 1.92}}, "rev-vdW-DF2": {"program": "VASP, shifted towards our DFT code", "charge": 2, "energy_eV": 0.74}, "agreement": {"on_the_sign": "they agree", "spread_eV": 0.35, "spread_as_percent_of_the_mean_size": 38}}, "explaining_quantities": {"about": "These are for the first supercell, and the charges that came out stable, except those whose energy is only an estimate. Each functional relaxes from the last one's structure, and stops once it's predicted to gain under 8 meV more (16 in r²SCAN, after its first step), so distances may be a few hundredths of an Å off its own minimum, or still the last one's. One k-point can split bonds that should be equal, by as much as 6% for a soft centre in a narrow gap, and so a splitting of that size doesn't show a real distortion. A guest's move off its site may be false too. Orbitals are Kohn–Sham ones at the supercell's one k-point, which misses the band edges, and count from that functional's own valence-band top with no correction for the cell's charge, so they aren't transition levels. The nearest atoms needn't all be bonded.", "host_band_edges_on_r²SCAN's_structure_with_the_mean_potentials_aligned": {"r²SCAN": {"valence_band_top_eV": 0.0, "conduction_band_bottom_eV": 1.81}, "HSE06": {"valence_band_top_eV": -0.24, "conduction_band_bottom_eV": 1.85}}, "host_static_permittivity_in_r²SCAN_principal_values": [10.2, 10.2, 10.2], "r²SCAN": {"moments_and_shares": "within VASP's atomic spheres", "nearest_atoms_of_the_replaced_atom_Å": {"Al": [2.46, 2.46, 2.46, 2.46]}, "by_charge": {"+2": {"nearest_atoms_Å": {"Al": [2.59, 2.6, 2.82, 2.87]}, "guest_off_its_site_Å": 0.12, "largest_move_of_a_host_atom_Å": 0.33, "the_cell's_moment_μB": 0, "highest_filled_orbital": {"eV": -0.21, "percent_on_the_guest": 1}, "lowest_empty_orbital": {"eV": 1.84, "percent_on_the_guest": 12}}, "0": {"nearest_atoms_Å": {"Al": [2.33, 2.34, 2.96, 3.02]}, "guest_off_its_site_Å": 0.97, "largest_move_of_a_host_atom_Å": 0.64, "the_cell's_moment_μB": 0, "highest_filled_orbital": {"eV": 0.47, "percent_on_the_guest": 14}, "lowest_empty_orbital": {"eV": 2.22, "percent_on_the_guest": 2}}}}, "HSE06": {"moments_and_shares": "Hirshfeld's and Voronoi's, in our DFT code", "nearest_atoms_of_the_replaced_atom_Å": {"Al": [2.46, 2.46, 2.46, 2.46]}, "by_charge": {"+2": {"nearest_atoms_Å": {"Al": [2.58, 2.6, 2.82, 2.88]}, "guest_off_its_site_Å": 0.12, "largest_move_of_a_host_atom_Å": 0.34, "the_cell's_moment_μB": 0, "highest_filled_orbital": {"eV": -0.27, "percent_on_the_guest": 0}, "lowest_empty_orbital": {"eV": 2.2, "percent_on_the_guest": 8}}, "0": {"nearest_atoms_Å": {"Al": [2.33, 2.34, 2.97, 3.01]}, "guest_off_its_site_Å": 0.98, "largest_move_of_a_host_atom_Å": 0.65, "the_cell's_moment_μB": 0, "highest_filled_orbital": {"eV": 0.38, "percent_on_the_guest": 8}, "lowest_empty_orbital": {"eV": 2.51, "percent_on_the_guest": 2}}}}, "DD-RSH-CAM": {"moments_and_shares": "Hirshfeld's and Voronoi's, in our DFT code", "nearest_atoms_of_the_replaced_atom_Å": {"Al": [2.46, 2.46, 2.46, 2.46]}, "by_charge": {"+2": {"nearest_atoms_Å": {"Al": [2.58, 2.59, 2.82, 2.87]}, "guest_off_its_site_Å": 0.12, "largest_move_of_a_host_atom_Å": 0.33, "the_cell's_moment_μB": 0, "highest_filled_orbital": {"eV": -0.28, "percent_on_the_guest": 0}, "lowest_empty_orbital": {"eV": 2.33, "percent_on_the_guest": 8}}, "0": {"nearest_atoms_Å": {"Al": [2.33, 2.33, 2.96, 3.0]}, "guest_off_its_site_Å": 0.97, "largest_move_of_a_host_atom_Å": 0.64, "the_cell's_moment_μB": 0, "highest_filled_orbital": {"eV": 0.4, "percent_on_the_guest": 8}, "lowest_empty_orbital": {"eV": 2.65, "percent_on_the_guest": 2}}}}}, "structure": {"host": {"relaxed_in": "r²SCAN", "relaxed_by": "our DFT code", "cell": {"a": 5.679}, "sites": [["Al", "4a", 0, 0, 0], ["As", "4c", 0.25, 0.25, 0.25]], "starting_structure": "a measured one from the Crystallography Open Database"}, "defect_in_r²SCAN": {"supercell_vectors_Å": [[-8.518, 0.0, 8.518], [0.0, 8.518, 8.518], [-8.518, 8.518, 0.0]], "the_16_nearest_atoms_from_the_guest_by_charge_Å": {"+2": [["Al", 1.52, -1.43, 1.54], ["Al", -1.55, -1.43, -1.53], ["Al", 1.58, 1.71, -1.59], ["Al", -1.63, 1.73, 1.61], ["As", 2.82, -2.73, -0.02], ["As", 0.01, -2.73, -2.83], ["As", -0.04, -2.73, 2.85], ["As", -2.85, -2.73, 0.03], ["As", 2.82, 0.14, 2.85], ["As", 2.83, 0.09, -2.84], ["As", -2.86, 0.14, -2.84], ["As", -2.87, 0.09, 2.86], ["As", 2.84, 2.96, 0.04], ["As", -0.05, 2.97, -2.85], ["As", 0.02, 2.97, 2.86], ["As", -2.88, 2.97, -0.03]], "0": [["Al", 1.59, -0.78, 1.52], ["Al", -1.52, -0.79, -1.6], ["Al", -0.96, 2.62, 0.97], ["Al", 1.04, 2.64, -1.04], ["As", -2.87, -1.98, -0.01], ["As", 0.01, -1.98, 2.88], ["As", 0.07, -1.97, -2.94], ["As", 2.94, -1.97, -0.06], ["As", -2.62, 1.12, 2.62], ["Al", -1.39, -3.37, 1.4], ["Al", 1.47, -3.36, -1.47], ["As", 2.69, 1.12, -2.69], ["As", 2.83, 0.94, 2.76], ["As", -2.77, 0.93, -2.84], ["Al", -4.14, -0.37, 1.39], ["Al", -1.39, -0.38, 4.15]]}}}, "notes": {"on all the methods": ["Charges from +2 to −4 were calculated, in a supercell of 54 atoms whose images lie 12.0 Å apart. There, at one mean-value k-point, away from Γ, VASP relaxed 91 defect structures with PBEsol, and then, with r²SCAN, the best at each charge that the defect held. A relaxation stops, often at its first step in the second functional, once it is predicted to gain under 4 meV more in the first or 8 meV in the second (16 after its first step), and that gain is counted. One that runs out of steps may have up to 50 meV left. The size correction (after Kumagai and Oba) uses a static permittivity of 10.3. Of the structures in PBEsol, 52 began from random distortions, at charges of +2, +1, 0, −1 and −2. Where PBEsol left other forms near the best there, the lowest few were relaxed in r²SCAN too. Last, six in PBEsol began from the best structure of a nearby charge. That stage, with its finds carried to nearby charges, lowered the first supercell's own state by 0.08 eV at −1.", "Only the nearest neighbours are listed, so longer bonds may be left out.", "Every value leaves out spin–orbit coupling, which in r²SCAN narrows the host's gap by 0.09 eV (5%).", "The host was relaxed with its symmetry kept. On a coarser k-mesh that both codes took, VASP's gap with the supercell's PAW files differs from our DFT code's in HSE06 by +0.011 eV (+0.5%), and in DD-RSH-CAM by +0.055 eV (+2.5%). The conduction-band bottom is set by our DFT code's gap, so depths below it from VASP's cells would change by as much against VASP's own.", "DD-RSH-CAM's share of exact exchange comes from the electronic permittivity in r²SCAN, and wasn't made self-consistent. Fitted to the screening in the random-phase approximation on r²SCAN's bands, its inverse range is 1.19 Å⁻¹.", "The search can still miss a lower structure. In 91 settled defects of a random sample, twelve further random starting structures at each charge that they held lowered the least energy at some Fermi level by over 0.1 eV in 11, in r²SCAN's first supercell. The median of those falls was 0.4 eV (17% of the gap), and the largest 1.9 eV. Counting unstable charges too, 27 of 424 states fell by over 0.1 eV. This record's values include no such further random structures.", "At a charge of −1, the stage with random starts replaced the search's earlier state, for a gain of under 0.5 eV. That earlier state didn't go on to any larger supercell or hybrid, where it could be the lower. ", "To scale any error here, 0.1 eV is 4.8% of this crystal's gap in HSE06. The tests and other runs of ours that the methods' notes cite mostly used earlier builds of the programs."], "on r²SCAN": ["Aligned by the mean electrostatic potential, HSE06's valence-band top lies 0.24 eV below r²SCAN's, and its conduction-band bottom 0.05 eV above r²SCAN's, whose gap is 1.81 eV with the supercell's settings. Unless it is said below, a deep level stays put while those edges move, so its depth changes by that edge's shift.", "With r²SCAN, VASP also relaxed the states that are stable or nearly so in a larger supercell, of 128 atoms whose images lie 16.1 Å apart, and corrected them likewise. That changed their energies by 0.00 eV at +2, +0.02 eV at +1 and −0.05 eV at 0. The results include those changes, while the structures and the relaxation that follows a capture are the first cell's. Any other charge takes the change of the nearest one that was repeated. Counting from the valence-band top, the first cell alone gave (+2/0) at 1.52 eV.", "The level (+2/0) takes more than one electron at once, but there the charge +1 lies 0.09 eV higher, so near that a negative U isn't shown. No negative state was found to be stable in the gap (though the crossing (0/−1) lies only 0.39 eV inside the conduction band).", "At a charge of +2, it has 4 Al at 2.59 to 2.87 Å, where As had 4 Al at 2.46 Å. At a charge of 0, it has 2 Al at 2.34 Å, where As had 4 Al at 2.46 Å (of which 2 Al are now 2.96 to 3.02 Å away), and lies 1.0 Å off the site.", "At a charge of −2 it or the atoms near it can rearrange, but the best such structure that was found misses being stable by 0.44 eV where it comes nearest: it has 2 Al at 2.17 to 2.61 Å, where As had 4 Al at 2.46 Å (of which 2 Al are now 2.74 to 3.02 Å away), and lies 1.3 Å off the site, and one Al atom has moved 1.0 Å towards the defect's site.", "At a charge of 0 the defect can capture a hole from the valence-band top, which frees 1.40 eV. The atoms then move, by 9.0 amu^½ Å in mass-weighted distance, and give 1.05 eV to phonons, so the emission peaks at 0.35 eV. Of that relaxation, 0.03 eV is the correction for the cell's size, mostly for the ions' polarisation beyond it. The motion and its forces are only those within the cell. By the forces that set off that motion, the phonons' mean energy is 23 meV, and so the Huang–Rhys factor is 47. That makes the band 0.36 eV wide at half its height in the cold, and 0.57 eV at 300 K. The two states' parabolas cross 0.03 eV up, which is the classical barrier to capture without light. Any error in HSE06's gap passes into these energies. This capture is at the level (+1/0), 1.40 eV above the valence-band top and 0.69 eV below the conduction-band bottom. That isn't among the levels above, since the state at a charge of +1 misses being stable by 0.09 eV where it comes nearest. In that state, with one unpaired electron and 61% of the atoms' spin on two Al and one Cl, it has 4 Al at 2.49 to 2.90 Å, where As had 4 Al at 2.46 Å, and lies 0.3 Å off the site. Stiff modes rule the phonons' mean energy, so the Huang–Rhys factor is a lower bound. By these energies so much of what the capture frees goes to phonons that it would hardly give light, so its peak and width are only for information. In our tests of an earlier version of this method in GaN, emission peaks were 0.15 to 0.9 eV too low, or 4 to 26% of its gap.", "With the Fermi level at the valence-band top, the formation energy is 10.61 eV at a charge of −3 and 13.95 eV at −4. By these runs those charges are never stable, and in a larger cell the defect may not keep them.", "Cl₂ is taken as no richer than at 1000 K and 1 bar, and all else is at 0 K. With the Fermi level less than 0.01 eV above the valence-band top its energy is below zero, so it would form until it had pushed the Fermi level back.", "The chemical potentials rest on energies at 0 K in r²SCAN, by our DFT code, of the elements, the host and any competing phases, each relaxed within its symmetry and searched for lower magnetic states in small cells. Those phases were picked from lists of known and predicted crystals by earlier calculations and learned potentials' estimates, so one may have been missed. Unmeasured cells that seem to be only the host with a little of the guest weren't counted."], "on HSE06": ["Our DFT code then relaxed the perfect cell and seven of the defect's structures in HSE06, on the same lattice. The perfect cell's atoms hardly moved. The valence-band top is the perfect cell's highest level, moved by HSE06's step from its k-point to the true top, and the gap of 2.1 eV is HSE06's by our DFT code.", "At each structure's end our DFT code searched for a lower electronic state, with the net spin free. The atoms were held in that search, so it can miss a state that is lower only once they have moved. For the states that count it found none more than 0.03 eV lower.", "With r²SCAN, VASP also relaxed the states that are stable or nearly so in a larger supercell, of 128 atoms whose images lie 16.1 Å apart, and corrected them likewise. That changed their energies by 0.00 eV at +2, +0.02 eV at +1 and −0.05 eV at 0. HSE06 wasn't run in that cell, and its energies at those charges are given the same changes. Any other charge takes the change of the nearest one that was repeated.", "As the Fermi level rises through the gap, the defect's charge goes from +2 to 0. (+2/0) lies 1.46 eV above the valence-band top and 0.63 eV below the conduction-band bottom. It takes more than one electron at once (negative U), and there the charge +1 lies 0.14 eV higher. No negative state was found to be stable in the gap (though the crossing (0/−2) lies only 0.18 eV inside the conduction band).", "Counting from the valence-band top, the study from r²SCAN's energies, in the same gap, has (+2/0) at 1.49 eV.", "At a charge of +2, it has 4 Al at 2.58 to 2.88 Å, where As had 4 Al at 2.46 Å. At a charge of 0, it has 2 Al at 2.34 Å, where As had 4 Al at 2.46 Å (of which 2 Al are now 2.97 to 3.01 Å away), and lies 1.0 Å off the site.", "At a charge of −2 it can rearrange, but the best such structure that was found misses being stable by 0.35 eV where it comes nearest: it has 2 Al at 2.17 to 2.62 Å, where As had 4 Al at 2.46 Å (of which 2 Al are now 2.74 to 3.01 Å away), and lies 1.3 Å off the site, and one Al atom has moved 1.0 Å towards the defect's site.", "The defect's own relaxation in HSE06 gained 0.00 eV at +2, 0.00 eV at +1, 0.02 eV at 0, 0.00 eV at −1, 0.01 eV at −2, 0.02 eV at −3 and 0.02 eV at −4.", "The following capture's numbers are only for information, and aren't settled, since one of its two states isn't counted as stable. At a charge of 0 the defect can capture a hole from the valence-band top, which frees 1.32 eV. The atoms then move, by 9.2 amu^½ Å in mass-weighted distance, and give 1.10 eV to phonons, so the emission peaks at 0.22 eV. Of that relaxation, 0.04 eV is the correction for the cell's size, mostly for the ions' polarisation beyond it. The motion and its forces are only those within the cell. By the forces that set off that motion, the phonons' mean energy is 23 meV, and so the Huang–Rhys factor is 48. That makes the band 0.37 eV wide at half its height in the cold, and 0.58 eV at 300 K. The two states' parabolas cross 0.01 eV up, which is the classical barrier to capture without light. Any error in HSE06's gap passes into these energies. This capture is at the level (+1/0), 1.32 eV above the valence-band top and 0.77 eV below the conduction-band bottom. That isn't among the levels above, since the state at a charge of +1 misses being stable by 0.14 eV where it comes nearest. In that state, with one unpaired electron and 44% of the atoms' spin on two Al and one Cl, it has 4 Al at 2.49 to 2.90 Å, where As had 4 Al at 2.46 Å, and lies 0.3 Å off the site."], "on DD-RSH-CAM": ["Our DFT code then relaxed the perfect cell and seven of the defect's structures in DD-RSH-CAM, on the same lattice. The perfect cell's atoms hardly moved. The valence-band top is the perfect cell's highest level, moved by DD-RSH-CAM's step from its k-point to the true top, and the gap of 2.2 eV is DD-RSH-CAM's by our DFT code. DD-RSH-CAM's share of exact exchange falls from 100% at short range to 12% at long range, which is the inverse of the crystal's electronic permittivity, and is half way between at 0.4 Å.", "At each structure's end our DFT code searched for a lower electronic state, with the net spin free. The atoms were held in that search, so it can miss a state that is lower only once they have moved. For the states that count it found none more than 0.03 eV lower.", "With r²SCAN, VASP also relaxed the states that are stable or nearly so in a larger supercell, of 128 atoms whose images lie 16.1 Å apart, and corrected them likewise. That changed their energies by 0.00 eV at +2, +0.02 eV at +1 and −0.05 eV at 0. DD-RSH-CAM wasn't run in that cell, and its energies at those charges are given the same changes. Any other charge takes the change of the nearest one that was repeated.", "As the Fermi level rises through the gap, the defect's charge goes from +2 to 0. (+2/0) lies 1.52 eV above the valence-band top and 0.71 eV below the conduction-band bottom. It takes more than one electron at once (negative U), and there the charge +1 lies 0.11 eV higher. No negative state was found to be stable in the gap (though the crossing (0/−2) lies only 0.10 eV inside the conduction band).", "Counting from the valence-band top, the study from r²SCAN's energies, in HSE06's gap of 2.1 eV, has (+2/0) at 1.49 eV. That puts (+2/0) 0.60 eV below HSE06's conduction-band bottom.", "At a charge of +2, it has 4 Al at 2.58 to 2.87 Å, where As had 4 Al at 2.46 Å. At a charge of 0, it has 2 Al at 2.33 Å, where As had 4 Al at 2.46 Å (of which 2 Al are now 2.96 to 3.00 Å away), and lies 1.0 Å off the site.", "At a charge of −2 it can rearrange, but the best such structure that was found misses being stable by 0.20 eV where it comes nearest: it has 2 Al at 2.16 to 2.62 Å, where As had 4 Al at 2.46 Å (of which 2 Al are now 2.73 to 3.01 Å away), and lies 1.3 Å off the site, and one Al atom has moved 1.0 Å towards the defect's site.", "The defect's own relaxation in DD-RSH-CAM gained 0.00 eV at +2, 0.00 eV at +1, 0.02 eV at 0, 0.00 eV at −1, 0.01 eV at −2, 0.02 eV at −3 and 0.02 eV at −4.", "The following capture's numbers are only for information, and aren't settled, since one of its two states isn't counted as stable. At a charge of 0 the defect can capture a hole from the valence-band top, which frees 1.42 eV. The atoms then move, by 9.3 amu^½ Å in mass-weighted distance, and give 1.10 eV to phonons, so the emission peaks at 0.31 eV. Of that relaxation, 0.04 eV is the correction for the cell's size, mostly for the ions' polarisation beyond it. The motion and its forces are only those within the cell. By the forces that set off that motion, the phonons' mean energy is 22 meV, and so the Huang–Rhys factor is 49. That makes the band 0.37 eV wide at half its height in the cold, and 0.58 eV at 300 K. The two states' parabolas cross 0.02 eV up, which is the classical barrier to capture without light. Any error in DD-RSH-CAM's gap passes into these energies. This capture is at the level (+1/0), 1.42 eV above the valence-band top and 0.82 eV below the conduction-band bottom. That isn't among the levels above, since the state at a charge of +1 misses being stable by 0.11 eV where it comes nearest. In that state, with one unpaired electron and 42% of the atoms' spin on two Al and one Cl, it has 4 Al at 2.48 to 2.89 Å, where As had 4 Al at 2.46 Å, and lies 0.3 Å off the site."]}, "run_times": ["HSE06 single point, with a search for lower states, in our DFT code, 2 runs (54 atoms): 186 to 189 s each on 8 vCPUs (AMD EPYC).", "HSE06 relaxation, with a search for lower states, in our DFT code, 8 runs (54 atoms): 86 to 1,903 s each on 8 vCPUs (AMD EPYC, Intel Xeon).", "HSE06 band edges of the host in our DFT code (2 atoms): 9 s on 16 vCPUs (Intel Xeon).", "DD-RSH-CAM single point, with a search for lower states, in our DFT code, 2 runs (54 atoms): 197 to 375 s each on 8 vCPUs (AMD EPYC, Intel Xeon).", "DD-RSH-CAM relaxation, with a search for lower states, in our DFT code, 8 runs (54 atoms): 96 to 1,411 s each on 8 vCPUs (AMD EPYC, Intel Xeon).", "DD-RSH-CAM band edges of the host in our DFT code (2 atoms): 14 s on 16 vCPUs (Intel Xeon).", "HSE06 single point of a reference in our DFT code, 2 runs (2 atoms): 5 to 54 s each on 8 vCPUs (AMD EPYC).", "r²SCAN single point, with a search for lower states, in our DFT code, 3 runs (54 atoms): 31 to 66 s each on 8 vCPUs (AMD EPYC, Intel Xeon).", "r²SCAN single point of a reference in our DFT code, 2 runs (2 atoms): 3 to 5 s each on 8 vCPUs (AMD EPYC).", "G₀W₀ of the host in our DFT code (2 atoms): 13 s on 16 vCPUs (Intel Xeon).", "G₀W₀ of a doped supercell in our DFT code, 2 runs (54 atoms): 70 to 90 s each on 16 vCPUs (AMD EPYC, Intel Xeon)."]}